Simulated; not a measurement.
{"formula": "Na2HgGeBr6", "space_group": "R3", "property": "band gap", "method": {"name": "HSE06, without phonons or spin–orbit coupling, but for the values that name the coupling", "program": "dft", "known_error": "In our tests on 31 oxides and halides of Zn, Cd, Ga, In, Ge, Sn or Sb, HSE06's gap was nearly always narrower than the measured one, by 0.55 eV on average."}, "notes": ["HSE06's band edges were sought on its k-mesh, at points where the ground state's bands lie at or near their edges, and where its own levels pointed to a narrower gap. So a place that symmetry doesn't fix is usually taken from those bands, and is only rough.", "The change that spin–orbit coupling makes to the gap is from HSE06 made self-consistent with it.", "Coordinates of k are in the reciprocal axes of the conventional cell."], "values": {"band_gap_eV": 2.97, "gap_type": "indirect", "valence_top_at": "zone-boundary point k = (0, 0.5, 1)", "conduction_bottom_at": "near k = (0, 0, 0.68)", "least_direct_gap_eV": 3.04, "least_direct_gap_at": "zone-boundary point k = (0, 0, 1.5)", "band_gap_with_spin_orbit_eV": 2.95, "least_direct_gap_with_spin_orbit_eV": 3.02}, "structure": {"cell": {"a": 7.174, "c": 20.203}, "sites": [["Na", "3a", 0, 0, 0], ["Na", "3a", 0, 0, 0.483], ["Hg", "3a", 0, 0, 0.2443], ["Ge", "3a", 0, 0, 0.7952], ["Br", "9b", 0.0215, 0.3303, 0.5742], ["Br", "9b", 0.0281, 0.6846, 0.4008]], "relaxed_in": "r²SCAN+rVV10", "starting_structure": "a calculated one from the Alexandria database"}, "ground_state": {"method": "r²SCAN+rVV10", "program": "dft", "energy_above_hull_meV_per_atom": 54, "band_gap_eV": 2.32, "band_gap_with_spin_orbit_eV": 2.31, "magnetic_order": "none"}, "run_times": {"this_property": ["HSE06 single point with band energies, 2 runs (10 atoms): 24 s (16 k-points, bands at 2 k-points) and 33 s (50 k-points, bands at 5 k-points) on 16 vCPUs (Intel Xeon).", "HSE06+SOC single point with band energies (10 atoms, 16 k-points, bands at 2 k-points): 2.3 min on 16 vCPUs (Intel Xeon).", "Together these used 52 vCPU-minutes."]}}